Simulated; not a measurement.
{"formula": "LaFeIn2", "space_group": "Cmcm", "property": "magnetic ordering temperature, exchange couplings and magnons", "method": {"name": "r²SCAN linear response, with a classical Monte Carlo", "program": "The DFT code and UppASD 6.0.2"}, "notes": ["These values belong to the calculated collinear order, which may well not be the real one, and another order would have others.", "The spins are turned slightly, with all the electrons free to relax, and the energy is mapped on E = −Σ J e·e over pairs of unit vectors, so a positive J favours parallel spins.", "The Curie–Weiss temperature is much rougher than an ordering temperature, and can have the wrong sign where couplings compete.", "A coupling's neighbours are the number of such pairs that an atom of its first site has, on average.", "The remaining notes are on the crystal's structure and ground state.", "r²SCAN puts the magnetic metals Cr, Fe and Co too low in energy beside many of their compounds, so one that has been made can seem unstable, most of all where that element is among its competing phases.", "r²SCAN can give a metal moments that are too large, or that the real one lacks, and can choose the wrong order."], "caution": "Some of these results are doubtful; see the notes after them.", "structure": {"cell": {"a": 4.434, "b": 11.384, "c": 7.614}, "sites": [["La", "4c", 0, 0.0655, 0.25], ["Fe", "4c", 0, 0.79, 0.25], ["In", "8f", 0, 0.352, 0.0524]], "relaxed_in": "r²SCAN", "starting_structure": "a guess, made by putting other elements into a known structure and scaling its cell"}, "values": {"neel_temperature_K": 267, "mean_field_temperature_K": 311, "curie_weiss_temperature_K": 181, "model_keeps_the_order": true, "magnon_bandwidth_meV": 88, "fastest_magnon_speed_km_per_s": 22, "slowest_magnon_speed_km_per_s": 15, "mean_spins_with_what_they_induce_μB": {"Fe": 2.31}, "chief_couplings": [{"pair": "Fe–Fe", "distance_Å": 4.43, "neighbours": 2, "spins": "parallel", "J_meV": 5.84}, {"pair": "Fe–Fe", "distance_Å": 4.5, "neighbours": 4, "spins": "parallel", "J_meV": 5.91}, {"pair": "Fe–Fe", "distance_Å": 6.11, "neighbours": 2, "spins": "opposed", "J_meV": 3.18}, {"pair": "Fe–Fe", "distance_Å": 6.11, "neighbours": 4, "spins": "opposed", "J_meV": -0.69}, {"pair": "Fe–Fe", "distance_Å": 7.62, "neighbours": 2, "spins": "opposed", "J_meV": -4.85}, {"pair": "Fe–Fe", "distance_Å": 7.62, "neighbours": 2, "spins": "parallel", "J_meV": 1.45}, {"pair": "Fe–Fe", "distance_Å": 7.72, "neighbours": 4, "spins": "parallel", "J_meV": 3.6}, {"pair": "Fe–Fe", "distance_Å": 8.81, "neighbours": 4, "spins": "opposed", "J_meV": -1.72}, {"pair": "Fe–Fe", "distance_Å": 8.81, "neighbours": 4, "spins": "parallel", "J_meV": 1.55}]}, "ground_state": {"method": "r²SCAN", "program": "dft", "energy_above_hull_meV_per_atom": 241, "magnetic_order": "antiferromagnetic"}, "notes_on_the_results": {"notes": ["In this calculation it is a metal.", "All of one atom's couplings add up to: Fe +80.3 meV. In such a sum each counts as positive where it favours this order. The model fades them out between 12 and 24 Å, and each sum is of the faded ones, though the chief couplings are given whole. In the model, parallel spins lie 17 meV per spin above this order, with the structure held.", "In the model this order is stable against every small turn, so no spiral, canting or other order lies lower.", "The magnons are from linear spin-wave theory without anisotropy. The higher magnons would be broadened by the electrons' spin flips.", "The response is on a k-mesh of 385 points, with a smearing of 0.1 eV.", "A metal's distant couplings converge slowly. In our test on 142 metals of up to 16 atoms, by the force theorem, a k-mesh 1.5 times as fine, with the couplings faded out by 36 Å, changed the mean-field temperature by a median 1%. It changed those stiffnesses and magnon speeds that we would give as values by a median 3%, and one in ten by over 14%, and it reversed the order's stability against small turns in 9 of the metals."]}, "run_times": {"this_property": ["r²SCAN single point (16 atoms, 36 k-points, spin-polarised, light settings): 33 s on 4 vCPUs (AMD EPYC).", "r²SCAN single point with exchange couplings (16 atoms, 385 k-points, spin-polarised): 13 min on 16 vCPUs (Intel Xeon).", "UppASD, classical Heisenberg Monte Carlo temperature scan with the model's ground state and spin waves (4 spins and 1,208 couplings per cell, supercells of some thousands of spins): 5.1 min on 2 vCPUs (AMD EPYC).", "Together these used 3.6 vCPU-hours."]}}